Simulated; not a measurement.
{"formula": "CaTe2O5", "space_group": "P2_1/c", "property": "relaxed structure and ground state", "method": {"name": "LDA", "program": "dft", "in_general": "The crystal is relaxed with density functional theory in a plane-wave PAW code, using LDA, the local density approximation, with spin. DFT starts from a learned potential's guess (PET-MAD or PET-OMat) where that lies near the starting structure, and from the starting structure too where the guess goes far. A few collinear magnetic orders are tried wherever a moment survives, and the relaxation keeps the starting symmetry unless such an order lowers it. All this is at 0 K, for perfectly ordered crystals, without zero-point energy, spin–orbit coupling, a Hubbard U or long-range dispersion forces.", "caveats": ["Its PAW files were made for PBE, and in tests two programs' LDA formation energies typically differed by 0.01 eV per atom, and by 0.02 in oxides."]}, "values": {"volume_Å3_per_atom": 15.7, "density_g_per_cm3": 4.96, "formation_energy_eV_per_atom": -1.91, "band_gap_eV": 3.04, "least_direct_gap_eV": 3.12, "magnetic_order": "none"}, "structure": {"cell": {"a": 9.199, "b": 5.546, "c": 10.874, "beta": 115.14}, "sites": [["Ca", "4e", 0.0185, 0.1998, 0.1395], ["Te", "4e", 0.2699, 0.6785, 0.2272], ["Te", "4e", 0.3482, 0.1558, 0.4887], ["O", "4e", 0.115, 0.6489, 0.5878], ["O", "4e", 0.1528, 0.4933, 0.2985], ["O", "4e", 0.1989, 0.5288, 0.8454], ["O", "4e", 0.227, 0.1031, 0.6022], ["O", "4e", 0.48, 0.6047, 0.0954]], "relaxed_in": "LDA", "starting_structure": "a measured one from the Crystallography Open Database", "before_relaxation": {"space_group": "P2_1/c", "cell": {"a": 9.382, "b": 5.709, "c": 11.132, "beta": 115.11}, "sites": [["Ca", "4e", 0.0191, 0.2031, 0.139], ["Te", "4e", 0.264, 0.678, 0.2205], ["Te", "4e", 0.3491, 0.1447, 0.4904], ["O", "4e", 0.1183, 0.6442, 0.5884], ["O", "4e", 0.1455, 0.5105, 0.2882], ["O", "4e", 0.203, 0.5176, 0.8467], ["O", "4e", 0.2264, 0.0903, 0.5982], ["O", "4e", 0.4774, 0.6062, 0.0903]]}}, "measured": ["Measured at an unlisted temperature: a = 9.382 Å, b = 5.709 Å, c = 11.132 Å and β = 115.11° (Weil and Stöger, Acta Crystallographica C, 2008; COD 2016767). The relaxed volume is 7.0% smaller. In the measured cell, the relaxed fractional coordinates put every atom within 0.15 Å of its measured place."], "notes_on_the_results": {"notes": ["Relaxed CaTe₂O₅: space group P2_1/c, 32 atoms in the primitive cell, 15.70 Å³ per atom, 4.96 g/cm³", "Neighbours: Ca has 7 O at 2.26 to 2.56 Å. Te1 has 4 O (3 at 1.85 to 2.00 and 1 at 2.33 Å). Te2 has 4 O at 1.88 to 2.15 Å. O1 and O2 have 1 Te at 1.85 to 1.88 Å and 2 Ca at 2.26 to 2.31 Å. O3 has 2 Te at 1.88 and 2.33 Å and 2 Ca at 2.49 and 2.56 Å. O4 has 2 Te at 2.00 Å (122° apart) and 1 Ca at 2.39 Å. O5 has 2 Te at 1.93 and 2.15 Å (103° apart). The shortest Ca–Ca distance is 3.65 Å.", "Formation energy: −1.910 eV per atom, from fcc Ca (space group Fm-3m), trigonal Te (space group P3_121) and O₂ molecules.", "Magnetism: no moments survive from a start with parallel spins.", "Band gap (LDA): 3.04 eV, indirect, from a point near k = (0.49, 0.28, 0.01) to Γ. The least direct gap is 3.12 eV, at Γ. Here k is in the reciprocal axes of the conventional cell."]}, "run_times": {"this_calculation": ["The learned potential PET-MAD, first guess at the structure, which DFT may not use (32 atoms): 17 s on 4 vCPUs (AMD EPYC).", "LDA single point (32 atoms, 24 k-points, spin-polarised): 42 s on 4 vCPUs (Intel Xeon).", "LDA single point (32 atoms, 96 k-points): 16 s on 16 vCPUs (Intel Xeon).", "LDA relaxation (32 atoms, 24 k-points, 9 steps): 44 s on 16 vCPUs (AMD EPYC).", "LDA single point with band energies, 3 runs (32 atoms, 24 k-points): from 9 s (bands at 15 k-points) to 23 s (bands at 20 k-points) on 16 vCPUs, summing to 52 s.", "Together these used 34 vCPU-minutes."]}}